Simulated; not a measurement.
{"formula": "ScHfPdCu", "space_group": "F-43m", "property": "plasma frequency and Fermi velocity", "method": {"name": "r²SCAN", "program": "The DFT code and BoltzTraP2 26.3.1", "known_error": "In our tests on 28 metals, its plasma frequencies missed the measured ones by 13% in the median and were mostly too high, most of all in the magnets Fe and FeSn, at 1.7 and 2.6 times the measured."}, "notes": ["BoltzTraP2 interpolated the bands from 624 irreducible k-points. The sums over the Fermi surface are at 300 K, without spin–orbit coupling. The plasma frequency is Drude's, unscreened. All electrons are taken to have one mean free path λ, which isn't calculated. Correlations that make electrons heavier are left out."], "values": {"plasma_frequency_eV": 4.41, "rms_fermi_velocity_1e5_m_per_s": 4.36, "resistivity_times_mean_free_path_1e-16_ohm_m2": 11.5}, "structure": {"cell": {"a": 6.54}, "sites": [["Sc", "4a", 0, 0, 0], ["Hf", "4b", 0.5, 0.5, 0.5], ["Pd", "4c", 0.25, 0.25, 0.25], ["Cu", "4d", 0.75, 0.75, 0.75]], "relaxed_in": "r²SCAN", "starting_structure": "a calculated one from the Open Quantum Materials Database"}, "ground_state": {"method": "r²SCAN", "program": "dft", "energy_above_hull_meV_per_atom": 92, "magnetic_order": "none"}, "notes_on_the_results": {"notes": ["On their own k-mesh, these sums have 0.69 states per eV and atom at the Fermi level."]}, "run_times": {"this_property": ["r²SCAN single point with band energies, 7 runs (4 atoms, 9×9×9 k-mesh): from 9 s (bands at 45 k-points) to 23 s (bands at 320 k-points) on 4 vCPUs, summing to 1.7 min.", "BoltzTraP2, band interpolation and Boltzmann transport, 4 runs (4 atoms, 4 bands): from 7 s (45 irreducible k-points) to 11 s (624 irreducible k-points) on 4 vCPUs (Intel Xeon), summing to 32 s.", "Together these used 9.0 vCPU-minutes."]}}